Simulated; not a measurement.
{"series": "Wet etching by water, with 3 further water molecules: AlCl₂(H₂O) bound to an element of group V", "what_changes": "the group that leaves", "about": "These values are gathered from the members' own records, and the series may have further members that aren't given here. A pair of members is compared in the methods that have both. The methods disagree on it if two put it in opposite orders, each by more than any stated margin, and it's otherwise too close to tell if one is within that margin. Signs are counted likewise. A percentage is null where the mean size is within the margin. Agreement between methods doesn't show that they're right.", "quantities": [{"quantity": "the free-energy barrier at 25 °C, in kJ/mol, as the largest rise from the separate reactants, their complex or an intermediate", "methods_and_checks": ["Each cluster is a free molecule, whose name gives the bond that breaks after a dash, or as atoms 1 and 2 of its SMILES, and one step's rate isn't a film's etch rate. The functionals' values are def2-TZVPD single points by PySCF 2.15.1, in SMD water unless another continuum is named, on B3LYP-D4's structures, which a learned potential proposed, and with B3LYP-D4's vibrations. Any CCSD(T) is Psi4 1.11's DLPNO, with MP2's correction to the basis limit and ωB97M-V's solvation. The separate reactants are the cluster alone, and the etchant with its waters, each at 1 mol/L but for water, which is pure. Every method's barrier is along the path whose top is the lowest found by ωB97M-V, though it may start from a minimum beside that path, and every method's highest free energy is on that same path, which needn't be the lowest by the other methods. These calculations missed their check against measurements. ωB97M-V's barriers are 13 kJ/mol (17%) off on average for molecules in water, and order 49 of 53 clearly different pairs rightly, but its differences are about as far off as the measured ones are large. Against films' etch rates it's 27 kJ/mol (30%) off for Si, Ge and their compounds, and 44 (54%) too low for metals' oxides. It orders only 24 of 35 clear pairs of films rightly, and wrongly makes nitride faster than silica in dilute HF, and Ge slower than Si in H₂O₂.", "A metal starts with at most four neighbours here, fewer than it has in many solids, and so may react far more easily than its film. Its levels include its uptake of water, which is taken to be fast, so they aren't like for like with a nonmetal's. It can take up only the case's own few waters, which it shares with any second metal, so it may still have too few."], "members": [{"member": "AlCl₂(H₂O)–NH₂", "note": "Hydrolysis. The cluster's form has NH₃(Al) and OH(Al) in place of the named form's NH₂(Al) and OH₂(Al), since none was found that is clearly lower by ωB97M-V.", "ωB97M-V": 38.1, "PBE0-D3(BJ)": 32.2, "r²SCAN-D4": 35.4, "LC-ωPBE-D3(BJ)": 35.5, "CCSD(T)": 36.6, "ωB97M-V in C-PCM": 45.4}, {"member": "AlCl₂(H₂O)–PH₂", "note": "Hydrolysis.", "ωB97M-V": 37.9, "PBE0-D3(BJ)": 29.1, "r²SCAN-D4": 22.3, "LC-ωPBE-D3(BJ)": 28.5, "CCSD(T)": 39.6, "ωB97M-V in C-PCM": 37.3}], "agreement": {"margin": 4.0, "all methods": {"on_each_member's_sign": {"agree": 2, "disagree": 0}, "on_each_pair's_order": {"agree": 0, "disagree": 0, "too_close_to_tell": 1}}, "PBE0-D3(BJ) against ωB97M-V": {"on_each_member's_sign": {"agree": 2, "disagree": 0}, "on_each_pair's_order": {"agree": 0, "disagree": 0, "too_close_to_tell": 1}, "mean_difference": -7.35, "mean_absolute_difference_as_percent_of_the_mean_size": 19.3, "mean_absolute_difference_in_changes_between_members_as_percent_of_their_mean_size": null}, "r²SCAN-D4 against ωB97M-V": {"on_each_member's_sign": {"agree": 2, "disagree": 0}, "on_each_pair's_order": {"agree": 0, "disagree": 0, "too_close_to_tell": 1}, "mean_difference": -9.15, "mean_absolute_difference_as_percent_of_the_mean_size": 24.1, "mean_absolute_difference_in_changes_between_members_as_percent_of_their_mean_size": null}, "LC-ωPBE-D3(BJ) against ωB97M-V": {"on_each_member's_sign": {"agree": 2, "disagree": 0}, "on_each_pair's_order": {"agree": 0, "disagree": 0, "too_close_to_tell": 1}, "mean_difference": -6.0, "mean_absolute_difference_as_percent_of_the_mean_size": 15.8, "mean_absolute_difference_in_changes_between_members_as_percent_of_their_mean_size": null}, "CCSD(T) against ωB97M-V": {"on_each_member's_sign": {"agree": 2, "disagree": 0}, "on_each_pair's_order": {"agree": 0, "disagree": 0, "too_close_to_tell": 1}, "mean_difference": 0.1, "mean_absolute_difference_as_percent_of_the_mean_size": 4.2, "mean_absolute_difference_in_changes_between_members_as_percent_of_their_mean_size": null}, "ωB97M-V in C-PCM against ωB97M-V": {"on_each_member's_sign": {"agree": 2, "disagree": 0}, "on_each_pair's_order": {"agree": 0, "disagree": 0, "too_close_to_tell": 1}, "mean_difference": 3.35, "mean_absolute_difference_as_percent_of_the_mean_size": 10.4, "mean_absolute_difference_in_changes_between_members_as_percent_of_their_mean_size": null}}}, {"quantity": "the path's highest free energy above the separate reactants at 25 °C, in kJ/mol", "methods_and_checks": ["Each cluster is a free molecule, whose name gives the bond that breaks after a dash, or as atoms 1 and 2 of its SMILES, and one step's rate isn't a film's etch rate. The functionals' values are def2-TZVPD single points by PySCF 2.15.1, in SMD water unless another continuum is named, on B3LYP-D4's structures, which a learned potential proposed, and with B3LYP-D4's vibrations. Any CCSD(T) is Psi4 1.11's DLPNO, with MP2's correction to the basis limit and ωB97M-V's solvation. The separate reactants are the cluster alone, and the etchant with its waters, each at 1 mol/L but for water, which is pure. Every method's barrier is along the path whose top is the lowest found by ωB97M-V, though it may start from a minimum beside that path, and every method's highest free energy is on that same path, which needn't be the lowest by the other methods. These calculations missed their check against measurements. ωB97M-V's barriers are 13 kJ/mol (17%) off on average for molecules in water, and order 49 of 53 clearly different pairs rightly, but its differences are about as far off as the measured ones are large. Against films' etch rates it's 27 kJ/mol (30%) off for Si, Ge and their compounds, and 44 (54%) too low for metals' oxides. It orders only 24 of 35 clear pairs of films rightly, and wrongly makes nitride faster than silica in dilute HF, and Ge slower than Si in H₂O₂.", "A metal starts with at most four neighbours here, fewer than it has in many solids, and so may react far more easily than its film. Its levels include its uptake of water, which is taken to be fast, so they aren't like for like with a nonmetal's. It can take up only the case's own few waters, which it shares with any second metal, so it may still have too few."], "members": [{"member": "AlCl₂(H₂O)–NH₂", "ωB97M-V": 31.8, "PBE0-D3(BJ)": 32.2, "r²SCAN-D4": 28.5, "LC-ωPBE-D3(BJ)": 35.4, "CCSD(T)": 36.6, "ωB97M-V in C-PCM": 26.1}, {"member": "AlCl₂(H₂O)–PH₂", "ωB97M-V": 31.1, "PBE0-D3(BJ)": 12.0, "r²SCAN-D4": 6.4, "LC-ωPBE-D3(BJ)": 17.7, "CCSD(T)": 33.8, "ωB97M-V in C-PCM": 22.1}], "agreement": {"margin": 4.0, "all methods": {"on_each_member's_sign": {"agree": 2, "disagree": 0}, "on_each_pair's_order": {"agree": 0, "disagree": 0, "too_close_to_tell": 1}}, "PBE0-D3(BJ) against ωB97M-V": {"on_each_member's_sign": {"agree": 2, "disagree": 0}, "on_each_pair's_order": {"agree": 0, "disagree": 0, "too_close_to_tell": 1}, "mean_difference": -9.35, "mean_absolute_difference_as_percent_of_the_mean_size": 31.0, "mean_absolute_difference_in_changes_between_members_as_percent_of_their_mean_size": null}, "r²SCAN-D4 against ωB97M-V": {"on_each_member's_sign": {"agree": 2, "disagree": 0}, "on_each_pair's_order": {"agree": 0, "disagree": 0, "too_close_to_tell": 1}, "mean_difference": -14.0, "mean_absolute_difference_as_percent_of_the_mean_size": 44.5, "mean_absolute_difference_in_changes_between_members_as_percent_of_their_mean_size": null}, "LC-ωPBE-D3(BJ) against ωB97M-V": {"on_each_member's_sign": {"agree": 2, "disagree": 0}, "on_each_pair's_order": {"agree": 0, "disagree": 0, "too_close_to_tell": 1}, "mean_difference": -4.9, "mean_absolute_difference_as_percent_of_the_mean_size": 27.0, "mean_absolute_difference_in_changes_between_members_as_percent_of_their_mean_size": null}, "CCSD(T) against ωB97M-V": {"on_each_member's_sign": {"agree": 2, "disagree": 0}, "on_each_pair's_order": {"agree": 0, "disagree": 0, "too_close_to_tell": 1}, "mean_difference": 3.75, "mean_absolute_difference_as_percent_of_the_mean_size": 11.9, "mean_absolute_difference_in_changes_between_members_as_percent_of_their_mean_size": null}, "ωB97M-V in C-PCM against ωB97M-V": {"on_each_member's_sign": {"agree": 2, "disagree": 0}, "on_each_pair's_order": {"agree": 0, "disagree": 0, "too_close_to_tell": 1}, "mean_difference": -7.35, "mean_absolute_difference_as_percent_of_the_mean_size": 23.4, "mean_absolute_difference_in_changes_between_members_as_percent_of_their_mean_size": null}}}, {"quantity": "the free energy of the whole reaction with the neutral reagent, between separate molecules with no explicit water at 25 °C, in kJ/mol", "methods_and_checks": ["Each cluster is a free molecule, whose name gives the bond that breaks after a dash, or as atoms 1 and 2 of its SMILES, and one step's rate isn't a film's etch rate. The functionals' values are def2-TZVPD single points by PySCF 2.15.1, in SMD water unless another continuum is named, on B3LYP-D4's structures, which a learned potential proposed, and with B3LYP-D4's vibrations. Any CCSD(T) is Psi4 1.11's DLPNO, with MP2's correction to the basis limit and ωB97M-V's solvation. The separate reactants are the cluster alone, and the etchant with its waters, each at 1 mol/L but for water, which is pure.", "Against eight measured equilibria, ωB97M-V's net reactions are 28 kJ/mol (109%) too favourable for the four in which HF replaces a borate's OH, and 6 (47%) off on average for the rest."], "members": [{"member": "AlCl₂(H₂O)–NH₂", "note": "The form of [NH2][Al](<-[OH2])([Cl])[Cl] that is used has NH₃(Al) and OH(Al) in place of the named form's NH₂(Al) and OH₂(Al), since none was found that is clearly lower by ωB97M-V.", "ωB97M-V": 32.7, "PBE0-D3(BJ)": 37.7, "r²SCAN-D4": 34.2, "LC-ωPBE-D3(BJ)": 38.7, "CCSD(T)": 33.0, "ωB97M-V in C-PCM": 36.1}, {"member": "AlCl₂(H₂O)–PH₂", "ωB97M-V": -90.6, "PBE0-D3(BJ)": -75.7, "r²SCAN-D4": -89.5, "LC-ωPBE-D3(BJ)": -81.8, "CCSD(T)": -89.0, "ωB97M-V in C-PCM": -94.2}, {"member": "AlCl₂(H₂O)–AsH₂", "ωB97M-V": -81.6, "PBE0-D3(BJ)": -67.8, "r²SCAN-D4": -82.5, "LC-ωPBE-D3(BJ)": -74.2, "CCSD(T)": -80.0, "ωB97M-V in C-PCM": -84.1}, {"member": "AlCl₂(H₂O)–SbH₂", "ωB97M-V": -84.5, "PBE0-D3(BJ)": -68.4, "r²SCAN-D4": -86.1, "LC-ωPBE-D3(BJ)": -75.9, "CCSD(T)": -81.3, "ωB97M-V in C-PCM": -85.9}], "agreement": {"margin": 4.0, "all methods": {"on_each_member's_sign": {"agree": 4, "disagree": 0}, "on_each_pair's_order": {"agree": 4, "disagree": 0, "too_close_to_tell": 2}}, "PBE0-D3(BJ) against ωB97M-V": {"on_each_member's_sign": {"agree": 4, "disagree": 0}, "on_each_pair's_order": {"agree": 5, "disagree": 0, "too_close_to_tell": 1}, "mean_difference": 12.4, "mean_absolute_difference_as_percent_of_the_mean_size": 17.2, "mean_absolute_difference_in_changes_between_members_as_percent_of_their_mean_size": 9.2}, "r²SCAN-D4 against ωB97M-V": {"on_each_member's_sign": {"agree": 4, "disagree": 0}, "on_each_pair's_order": {"agree": 4, "disagree": 0, "too_close_to_tell": 2}, "mean_difference": 0.025, "mean_absolute_difference_as_percent_of_the_mean_size": 1.8, "mean_absolute_difference_in_changes_between_members_as_percent_of_their_mean_size": 3.0}, "LC-ωPBE-D3(BJ) against ωB97M-V": {"on_each_member's_sign": {"agree": 4, "disagree": 0}, "on_each_pair's_order": {"agree": 5, "disagree": 0, "too_close_to_tell": 1}, "mean_difference": 7.7, "mean_absolute_difference_as_percent_of_the_mean_size": 10.6, "mean_absolute_difference_in_changes_between_members_as_percent_of_their_mean_size": 2.6}, "CCSD(T) against ωB97M-V": {"on_each_member's_sign": {"agree": 4, "disagree": 0}, "on_each_pair's_order": {"agree": 5, "disagree": 0, "too_close_to_tell": 1}, "mean_difference": 1.67, "mean_absolute_difference_as_percent_of_the_mean_size": 2.3, "mean_absolute_difference_in_changes_between_members_as_percent_of_their_mean_size": 2.3}, "ωB97M-V in C-PCM against ωB97M-V": {"on_each_member's_sign": {"agree": 4, "disagree": 0}, "on_each_pair's_order": {"agree": 5, "disagree": 0, "too_close_to_tell": 1}, "mean_difference": -1.03, "mean_absolute_difference_as_percent_of_the_mean_size": 3.8, "mean_absolute_difference_in_changes_between_members_as_percent_of_their_mean_size": 5.9}}}]}